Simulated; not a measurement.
{"formula": "C18H16Br2N4", "space_group": "P2_1/c", "property": "Bader charges", "method": {"name": "r²SCAN+rVV10, with Bader's analysis of the density", "program": "our DFT code", "known_error": "In our tests on over 100 crystals, our DFT code's and VASP's mean charges of an element differed by 0.01 e in the median, and by about 0.3 e at most, in perchlorates, where our DFT code's match a calculation with all the electrons."}, "notes": ["Sites are numbered by element in the order of the structure's list, and are given only where an element's atoms differ by 0.05 e or more.", "A Bader charge is not an oxidation state: in a salt it's usually smaller, and in an alloy it also counts how the atoms share the space.", "Our own script averages the atoms' charges, and gives any maximum of the density on a bond between two like atoms of a non-metal or metalloid to those atoms."], "caution": "The crystal's structure or ground state is in some doubt; see the notes after the results.", "structure": {"cell": {"a": 6.851, "b": 3.9, "c": 31.232, "beta": 99.48}, "sites": [["C", "4e", 0.0315, 0.0416, 0.3028], ["C", "4e", 0.0607, 0.2561, 0.8892], ["C", "4e", 0.1065, 0.5627, 0.1307], ["C", "4e", 0.1185, 0.4609, 0.174], ["C", "4e", 0.1946, 0.2772, 0.8235], ["C", "4e", 0.2126, 0.1769, 0.8667], ["C", "4e", 0.2451, 0.7368, 0.9839], ["C", "4e", 0.2658, 0.4783, 0.1073], ["C", "4e", 0.4152, 0.5523, 0.0101], ["H", "4e", 0.0228, -0.0373, 0.2694], ["H", "4e", 0.0682, 0.176, 0.9226], ["H", "4e", 0.1162, 0.5678, 0.9768], ["H", "4e", 0.2003, 0.549, 0.5025], ["H", "4e", 0.2461, 0.1827, 0.6897], ["H", "4e", 0.2856, 0.6783, 0.4535], ["H", "4e", 0.3408, 0.4645, 0.3825], ["H", "4e", 0.3915, 0.1683, 0.6243], ["N", "4e", 0.2603, 0.573, 0.0676], ["N", "4e", 0.4242, 0.0286, 0.5508], ["Br", "4e", 0.3951, 0.1524, 0.7911]], "relaxed_in": "r²SCAN+rVV10", "starting_structure": "a measured one from the Crystallography Open Database"}, "values": {"mean_charges_e": {"C": 0.13, "H": 0.07, "N": -0.81, "Br": -0.09}, "charges_of_unlike_sites_e": {"C1": 0.01, "C2": -0.01, "C3": 0.0, "C4": -0.03, "C5": -0.13, "C6": 0.02, "C7": -0.03, "C8": 0.68, "C9": 0.66}, "mean_basin_volumes_Å3": {"C": 10.1, "H": 6.3, "N": 15.1, "Br": 34.5}}, "ground_state": {"method": "r²SCAN+rVV10", "program": "our DFT code", "energy_above_hull_meV_per_atom": 326, "magnetic_order": "none"}, "notes_on_the_results": {"notes": ["The remaining notes are on the crystal's structure and ground state.", "Its volume ends 7% smaller than in the measured structure from which it began. The calculation leaves out thermal and zero-point expansion.", "In our tests on crystals of molecules, so narrow a gap in r²SCAN+rVV10 was typically 25 to 40% narrower than HSE06's, which may itself be too narrow."]}, "run_times": {"this_property": ["Our DFT code, r²SCAN+rVV10 single point with Bader charges (80 atoms, 48 k-points): 56 s on 16 vCPUs (Intel Xeon)."]}}